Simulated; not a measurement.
{"title": "Ligand's removal by a hydrogen atom, on β-Si₃N₄(0001) with 6.0 NH₂ and 6.0 NH per nm²: first SiH₂(NEt₂)₂ binds at N–H and loses NEt₂ as HNEt₂; and in this step an H atom takes the grafted group's NEt₂, as HNEt₂", "sort": "ligand's removal by a hydrogen atom", "process": "Steps of this sort occur in a plasma's half-cycle of atomic layer deposition. These molecules and this surface are one of many combinations that were calculated for comparison, and need not be a working process.", "equation": "N–SiH₂(NEt₂)* + H → N–SiH₂* + HNEt₂", "notation": "A star marks what is bound to the surface. The atoms before a grafted atom count the surface's hydrogens that its ligands have taken, and it may be bonded to more. NEt₂ is diethylamido.", "surface": "β-Si₃N₄(0001) with 6.0 NH₂ and 6.0 NH per nm², carrying the product of N–H* + SiH₂(NEt₂)₂ → N–SiH₂(NEt₂)* + HNEt₂. Its Si atom is bonded to one NH of the face's own", "molecules": ["SiH₂(NEt₂)₂, bis(diethylamino)silane (BDEAS)", "H, hydrogen atom", "HNEt₂, diethylamine"], "series": [{"series": "on several surfaces: first SiH₂(NEt₂)₂ binds at X–H and loses NEt₂ as HNEt₂; and in this step an H atom takes the grafted group's NEt₂, as HNEt₂", "what_changes": "the surface", "here": "β-Si₃N₄(0001) with 6.0 NH₂ and 6.0 NH per nm²"}, {"series": "on β-Si₃N₄(0001) with 6.0 NH₂ and 6.0 NH per nm²: first SiH₂L₂ binds at N–H and loses L as HL; and in this step an H atom takes the grafted group's L, as HL", "what_changes": "the ligand L", "here": "NEt₂"}], "method": {"slab": "The slab was cut from the bulk crystal, with five atomic planes. Its lowest layers are held at the bulk's places, and their cut bonds are capped with H. Its top was annealed with the learned potential PET-MAD-S 1.6, and r²SCAN+rVV10 then chose among several forms. The cell has r²SCAN+rVV10's own lattice constants. The crystal's own narrow channels run straight through the slab, to its held back. For this record DFT relaxed all but the 60 held atoms of the slab's 176 (Si₄₆C₄H₅₆N₇₀), in a periodic cell of 13.16 by 13.16 Å at 120° (1.50 nm²) that is 27.5 Å high.", "dft": "Plane-wave PAW DFT in our DFT code, with a cutoff of 510 eV (around which the plane waves fade out), the Γ point alone, Gaussian smearing of 0.01 eV and a dipole correction. Each gas is one molecule in a box, at the same cutoff. Structures were converged on r²SCAN+rVV10's own forces, to 0.03 eV/Å unless a doubt says otherwise, by our optimiser, in which a learned potential only chooses the next point. Each energy is then a single point with a search for lower electronic states, magnetic ones included. The values in HSE06-D3(BJ), rev-vdW-DF2 and RPBE are such single points on r²SCAN+rVV10's structures, and not those methods' own minima or saddles. RPBE has no dispersion term, so can put a state that dispersion binds, as it does a large adsorbed molecule, far too high.", "search": "The radical was set down by rule at the most open site, and the path was sought in DFT from there. A wider search, with a learned potential, gave no path that DFT followed without other bonds changing. Each saddle has a negative curvature in DFT, and was followed down on both sides. Another path, or another reaction altogether, may exist.", "clusters": "A value “on a cluster” is the slab's in HSE06-D3(BJ), plus the named method's less HSE06-D3(BJ)'s on C4H15N2Si, which is cut from each structure around the reacting atoms, with H on its 1 cut bonds. A gas is its own cluster. Those runs are our DFT code's, all-electron and scalar-relativistic, with the functionals in x2c-TZVPPall with added diffuse functions, and with no counterpoise correction. CCSD(T) is on restricted Hartree–Fock orbitals, with a frozen core and frozen natural orbitals, in x2c-TZVPPall, and MP2 adds the step to x2c-QZVPPall with diffuse functions, without extrapolating. Whatever the cluster leaves out, such as most of a molecule's binding by dispersion, stays the hybrid's. As a test of the cut, the change from r²SCAN+rVV10 to HSE06-D3(BJ) in the reaction energy differs by 0.00 eV between cluster and slab, or 2% of that value.", "zero_point_terms": "They are harmonic, from the vibrations of 13 atoms at and around the reacting bonds, with all the others held. Each is for r²SCAN+rVV10's own states, and needn't suit a method whose value is between others. None is given for a value whose free molecule isn't wholly among those atoms.", "warnings": "The optimiser's points go through the program's interface for dynamics, which can warn of a trajectory's energy whenever the search jumps to an unrelated structure. A real change of electronic state at a given structure shows against its single point, and is then listed as a doubt."}, "known_errors": ["This sort of step hasn't been checked against measurements. Where 17 of our saddles' energies from the gas were set against experiments, mostly for small molecules on silicon and metals, r²SCAN+rVV10 was off by 0.38 eV on average (70% of their mean size), and too low in 16. On the same structures the error was 0.30 eV (55%) in rev-vdW-DF2, 0.28 eV (51%) in RPBE.", "On our structures, mostly of non-metals, VASP's single points repeated 133 of r²SCAN+rVV10's barriers to 0.008 eV on average (1% of their mean size), and 159 reaction energies to 0.012 eV (1%). A finer k-mesh moved such values by under 0.01 eV on average (under 1%), and by 0.17 eV at most.", "Energies are electronic ones, extrapolated to no smearing, with no zero-point, thermal or entropy terms and no spin–orbit coupling. They hold for this slab and coverage, and the slab's size wasn't varied for this case."], "doubts": ["Some of these results are doubtful; see the notes after them."], "reacting_bonds": {"site_and_mechanism": "at the ligand's N", "bonds_to_form": ["H177–N164"], "bonds_free_to_break_or_stay": ["Si159–N164"]}, "outcome": "One saddle was found on the path.", "values": [{"quantity": "barrier, for a part of the step", "definition": "The energy of the saddle less that of the path's start. That minimum lies above the reactants apart in ωB97M-V on a cluster, so there the rise from the gas is larger.", "eV": {"r²SCAN+rVV10": 0.42, "CCSD(T) on a cluster": 0.54, "HSE06-D3(BJ)": 0.47, "rev-vdW-DF2": 0.23, "RPBE": 0.45, "ωB97M-V on a cluster": 0.52}, "agreement": "The slab's 3 methods with dispersion span 0.24 eV, or 57% of r²SCAN+rVV10's value.", "zero_point_term_to_add_eV": {"r²SCAN+rVV10": 0.09}}, {"quantity": "saddle's energy from the gas, for a part of the step", "definition": "The energy of the saddle less that of the reactants apart. It's negative where the saddle lies below the gas's level.", "eV": {"r²SCAN+rVV10": 0.36, "CCSD(T) on a cluster": 0.55, "HSE06-D3(BJ)": 0.47, "rev-vdW-DF2": 0.18, "RPBE": 0.53, "ωB97M-V on a cluster": 0.59}, "agreement": "The slab's 3 methods with dispersion agree on the sign, and span 0.29 eV, or 81% of r²SCAN+rVV10's value. RPBE, without dispersion, has the same sign as r²SCAN+rVV10.", "zero_point_term_to_add_eV": {"r²SCAN+rVV10": 0.1}}, {"quantity": "reverse barrier, for a part of the step", "definition": "The energy of the saddle less that of the path's end.", "eV": {"CCSD(T) on a cluster": null, "rev-vdW-DF2": 0.23, "RPBE": 0.12, "ωB97M-V on a cluster": null}, "zero_point_term_to_add_eV": {"r²SCAN+rVV10": -0.2}}, {"quantity": "largest rise", "definition": "Each method's own largest rise from one state to a later one, between the reactants and the products, among the states that it calculated. In r²SCAN+rVV10 it's from the path's start to the saddle.", "eV": null, "withheld_because": ["The path ends before the leaving molecule has parted, so the rise out of its well on the surface is unknown."]}, {"quantity": "adsorption energy", "definition": "The energy of the path's start less that of the reactants apart. It's negative where the gas binds, before it reacts. That state is only where the aimed path led.", "eV": {"r²SCAN+rVV10": -0.06, "CCSD(T) on a cluster": 0.01, "HSE06-D3(BJ)": 0.0, "rev-vdW-DF2": -0.05, "RPBE": 0.08, "ωB97M-V on a cluster": 0.07}, "agreement": "The slab's 3 methods with dispersion span 0.06 eV. RPBE, without dispersion, has the opposite sign to r²SCAN+rVV10. ωB97M-V on a cluster has the opposite sign to r²SCAN+rVV10.", "zero_point_term_to_add_eV": {"r²SCAN+rVV10": 0.02}}, {"quantity": "reaction energy", "definition": "The energy of the products apart less that of the reactants apart. It's negative where the step releases energy. The surface after was relaxed from this path's end, and may not be in its lowest form.", "eV": {"r²SCAN+rVV10": -0.11, "CCSD(T) on a cluster": 0.03, "HSE06-D3(BJ)": -0.07, "rev-vdW-DF2": -0.29, "RPBE": -0.97, "ωB97M-V on a cluster": 0.06}, "agreement": "The slab's 3 methods with dispersion agree on the sign, and span 0.22 eV, or 200% of r²SCAN+rVV10's value. RPBE, without dispersion, has the same sign as r²SCAN+rVV10. ωB97M-V on a cluster has the opposite sign to r²SCAN+rVV10."}, {"quantity": "reaction energy before anything leaves", "definition": "The energy of the path's end less that of the reactants apart.", "eV": null, "withheld_because": ["At the path's end what is to leave hasn't yet parted from its centre, so that state isn't the product."]}, {"quantity": "desorption energy of what leaves", "definition": "The energy of the products apart less that of the path's end. It includes the surface's relaxation afterwards, and no barrier to it was searched for.", "eV": null, "withheld_because": ["At the path's end what is to leave hasn't yet parted from its centre, so that state isn't the product."]}], "notes": ["Where two minima follow each other on the path, the saddle between them wasn't located. They can differ in conformation or in bonding.", "A separate search over sites and conformers found no product of this equation alone that lies more than 0.05 eV below this path's.", "No rate is given, since the barrier or the vibrations that were calculated don't support one.", "CCSD(T) on a cluster gave no energy for the path's end. A closed shell or a doublet on the cluster can't stand for the slab's spin.", "HSE06-D3(BJ)'s values, and those on a cluster that build on them, are less sure, since the program warned of the path's end (gap may close).", "ωB97M-V on a cluster gave no energy for the path's end. A closed shell or a doublet on the cluster can't stand for the slab's spin."], "states": {"about": "All of these are r²SCAN+rVV10's, unless a key names another method. An atom's number is its place in the cell, and a bonded neighbour is any atom within about 1.3 times the sum of the covalent radii, which at a saddle can be a mere contact. Energies count from the surface before the step, with any arriving gas far away. An imaginary wavenumber is from DFT's curvature along a direction that the optimiser's model gave, so its size is a lower limit. Stiff vibrations are the harmonic ones above 1300 cm⁻¹, of the atoms around the reacting bonds alone. Atoms' moments are Hirshfeld's. A slab's gap and edges are those of the whole thin slab at its k-points, surface states and underside included, so they aren't the material's own. Where a molecule has no bound empty level, its LUMO is a state of its box. The dipole is the whole cell's, and is positive where its positive end is on top.", "in_order": [{"state": "the surface before the step", "is": "a minimum", "lengths_Å": {"Si159–N164": 1.73}, "bonded_neighbours_Å": {"Si159": "H160 1.49, H161 1.50, N134 1.70, N164 1.73", "N164": "C163 1.46, C165 1.46, Si159 1.73"}, "bader_charges_e": {"Si159": 3.02, "N164": -1.52}, "gap_eV": {"r²SCAN+rVV10": 3.8, "HSE06-D3(BJ)": 4.25}, "band_edges_from_the_vacuum_eV": {"r²SCAN+rVV10": {"highest_filled": -4.36, "lowest_empty": -0.56}, "HSE06-D3(BJ)": {"highest_filled": -4.95, "lowest_empty": -0.7}}, "dipole_e_Å": 0.67}, {"state": "the arriving gas", "is": "an atom of H", "bonded_neighbours_Å": {"H177": "none"}, "bader_charges_e": {"H177": 0.0}, "moments_muB": {"molecule": 1.0, "H177": 1.0}}, {"state": "the path's start", "is": "a minimum", "energy_eV": -0.06, "lengths_Å": {"H177–N164": 3.16, "Si159–N164": 1.73}, "bonded_neighbours_Å": {"Si159": "H160 1.49, H161 1.50, N134 1.70, N164 1.73", "N164": "C163 1.46, C165 1.46, Si159 1.73", "H177": "none"}, "bader_charges_e": {"Si159": 3.02, "N164": -1.53, "H177": -0.01}, "moments_muB": {"cell": 1.0, "H177": 0.86}, "gap_eV": {"r²SCAN+rVV10": 1.97, "HSE06-D3(BJ)": 3.43}, "dipole_e_Å": 0.61}, {"state": "intermediate 1", "is": "a minimum", "energy_eV": 0.0, "lengths_Å": {"H177–N164": 2.29, "Si159–N164": 1.73}}, {"state": "the saddle", "is": "a saddle", "energy_eV": 0.36, "lengths_Å": {"H177–N164": 1.29, "Si159–N164": 1.81}, "angles_deg": {"Si159–N164–H177": 106}, "imaginary_wavenumber_per_cm": 1219, "bonded_neighbours_Å": {"Si159": "H160 1.48, H161 1.49, N134 1.69, N164 1.81", "N164": "H177 1.29, C163 1.48, C165 1.49, Si159 1.81", "H177": "N164 1.29"}, "bader_charges_e": {"Si159": 2.98, "N164": -1.38, "H177": -0.12}, "moments_muB": {"cell": 1.0, "H177": 0.4, "N164": 0.16}, "gap_eV": {"r²SCAN+rVV10": 0.83, "HSE06-D3(BJ)": 1.0}, "dipole_e_Å": -0.12}, {"state": "the path's end", "is": "a minimum", "energy_eV": 0.19, "lengths_Å": {"H177–N164": 1.05, "Si159–N164": 1.89}, "bonded_neighbours_Å": {"Si159": "H160 1.48, H161 1.48, N134 1.68, N164 1.89", "N164": "H177 1.05, C163 1.50, C165 1.50, Si159 1.89", "H177": "N164 1.05"}, "bader_charges_e": {"Si159": 2.95, "N164": -1.32, "H177": 0.19}, "moments_muB": {"cell": 1.0, "H177": 0.13}, "gap_eV": {"r²SCAN+rVV10": 0.51, "HSE06-D3(BJ)": 0.4}, "dipole_e_Å": -0.22}, {"state": "the surface after the step", "is": "a minimum", "stiff_vibrations_per_cm": [2134, 2164, 3376], "bonded_neighbours_Å": {"Si159": "H161 1.49, H160 1.50, N134 1.71"}, "bader_charges_e": {"Si159": 2.14}, "moments_muB": {"cell": 1.0, "Si159": 0.68, "N134": 0.13}, "gap_eV": {"r²SCAN+rVV10": 2.18, "HSE06-D3(BJ)": 2.68}, "band_edges_from_the_vacuum_eV": {"r²SCAN+rVV10": {"highest_filled": -4.35, "lowest_empty": -2.17}, "HSE06-D3(BJ)": {"highest_filled": -4.74, "lowest_empty": -2.06}}, "dipole_e_Å": 0.45}, {"state": "the leaving gas", "is": "a molecule of C₄H₁₁N", "lengths_Å": {"H177–N164": 1.02}, "bonded_neighbours_Å": {"N164": "H177 1.02, C165 1.45, C163 1.45", "H177": "N164 1.02"}, "bader_charges_e": {"N164": -1.04, "H177": 0.33}, "homo_lumo_gap_eV": {"r²SCAN+rVV10": 5.15, "HSE06-D3(BJ)": 5.58}}]}, "structures": {"about": "Positions in Å of the reacting groups and the atoms that hold them, with the vacuum along +z. The slab is periodic in its plane, so two bonded atoms may be printed a cell apart. The minima and saddles are r²SCAN+rVV10's.", "the path's start": "N134 1.95 8.94 14.45; Si159 2.50 9.40 16.00; H160 3.86 10.02 16.02; H161 2.61 8.12 16.77; C162 1.85 12.89 17.66; C163 2.07 11.40 17.85; N164 1.51 10.59 16.77; C165 0.06 10.38 16.86; C166 -0.35 9.25 17.80; H167 2.33 13.24 16.74; H168 0.79 13.14 17.60; H169 2.27 13.45 18.50; H170 3.15 11.20 17.91; H171 1.66 11.08 18.82; H172 -0.41 11.31 17.18; H173 -0.32 10.18 15.86; H174 0.03 9.40 18.81; H175 0.02 8.29 17.44; H176 -1.44 9.18 17.86; H177 2.74 8.57 18.85", "the saddle": "N134 1.94 8.87 14.42; Si159 2.78 8.96 15.89; H160 3.82 10.01 15.89; H161 3.36 7.63 16.19; C162 1.77 11.84 17.50; C163 2.23 10.54 18.12; N164 1.82 9.32 17.38; C165 0.34 9.16 17.31; C166 -0.04 7.73 16.96; H167 2.16 11.97 16.49; H168 0.68 11.91 17.47; H169 2.13 12.68 18.11; H170 3.32 10.51 18.19; H171 1.85 10.42 19.14; H172 -0.04 9.40 18.31; H173 -0.07 9.87 16.60; H174 0.43 7.04 17.65; H175 0.25 7.48 15.94; H176 -1.12 7.61 17.04; H177 2.14 8.41 18.24", "the path's end": "N134 1.89 8.85 14.42; Si159 2.90 8.83 15.76; H160 3.91 9.90 15.82; H161 3.46 7.49 16.04; C162 1.87 11.65 17.34; C163 2.36 10.41 18.06; N164 1.96 9.14 17.37; C165 0.46 9.00 17.27; C166 0.06 7.56 17.03; H167 2.13 11.62 16.28; H168 0.78 11.76 17.43; H169 2.33 12.53 17.78; H170 3.45 10.40 18.12; H171 1.98 10.36 19.08; H172 0.05 9.37 18.22; H173 0.13 9.65 16.47; H174 0.44 6.91 17.82; H175 0.42 7.20 16.07; H176 -1.03 7.49 17.03; H177 2.28 8.37 18.00"}, "notes_on_the_results": {"doubts": ["Si159–N164 is still whole at the path's end. No saddle was sought for its breaking, so the saddles given are those of other parts of the step.", "The products apart lie below the path's end, so the surface or the molecule has rearranged, and the desorption energy is no plain binding energy."]}, "run_times": ["search for the lowest product with the learned potential PET-MAD and D3(BJ), 2 runs (177 to 192 atoms): 446 to 998 s each on 16 vCPUs (AMD EPYC).", "first guesses at the step's saddles with the learned potential PET-MAD and D3(BJ) (192 atoms): 801 s on 16 vCPUs (AMD EPYC).", "relaxations with a learned potential, and not DFT (176 atoms): 64 s on one shared H100.", "checks of the proposed structures with the learned potential PET-MAD and D3(BJ) (192 atoms): 93 s on 8 vCPUs (AMD EPYC).", "r²SCAN+rVV10 relaxation in our DFT code, with the learned potential PET-MAD choosing the steps, 10 runs (159 to 176 atoms): 33 to 329 s each on 16 vCPUs (AMD EPYC, Intel Xeon).", "r²SCAN+rVV10 single point in our DFT code, with a search for lower electronic states, 14 runs (159 to 177 atoms): 45 to 371 s each on 16 vCPUs (AMD EPYC, Intel Xeon).", "r²SCAN+rVV10 relaxation of a molecule in our DFT code, with the learned potential PET-MAD choosing the steps (33 atoms): 35 s on 16 vCPUs (AMD EPYC).", "r²SCAN+rVV10 single point of a molecule in our DFT code, with a search for lower electronic states (33 atoms): 39 s on 16 vCPUs (AMD EPYC).", "search for the step's paths with the learned potential PET-MAD and D3(BJ) (177 atoms): 3,009 s on 16 vCPUs (AMD EPYC).", "r²SCAN+rVV10 relaxation of a molecule in our DFT code, with the learned potential PET-MAD choosing the steps, 3 runs (1 to 16 atoms): 33 to 77 s each on 8 vCPUs (AMD EPYC, Intel Xeon).", "r²SCAN+rVV10 single point of a molecule in our DFT code, with a search for lower electronic states, 3 runs (1 to 16 atoms): 34 to 45 s each on 8 vCPUs (AMD EPYC, Intel Xeon).", "rev-vdW-DF2 single point of a molecule in our DFT code, with a search for lower electronic states, 2 runs (1 to 16 atoms): 10 to 22 s each on 8 vCPUs (AMD EPYC).", "RPBE single point of a molecule in our DFT code, with a search for lower electronic states, 2 runs (1 to 16 atoms): 7 to 14 s each on 8 vCPUs (AMD EPYC).", "HSE06-D3(BJ) single point of a molecule in our DFT code, with a search for lower electronic states, 2 runs (1 to 16 atoms): 8 to 28 s each on 8 vCPUs (AMD EPYC).", "rev-vdW-DF2 single point in our DFT code, with a search for lower electronic states, 3 runs (161 to 176 atoms): 49 to 249 s each on 16 vCPUs (AMD EPYC, Intel Xeon).", "RPBE single point in our DFT code, with a search for lower electronic states, 3 runs (161 to 176 atoms): 36 to 151 s each on 16 vCPUs (AMD EPYC, Intel Xeon).", "HSE06-D3(BJ) single point in our DFT code, with a search for lower electronic states, 2 runs (161 to 176 atoms): 198 to 968 s each on 16 vCPUs (AMD EPYC, Intel Xeon).", "r²SCAN+rVV10 force constants by finite differences in our DFT code, 7 runs (161 to 177 atoms): 463 to 3,225 s each on 16 vCPUs (AMD EPYC, Intel Xeon).", "r²SCAN+rVV10 force constants by finite differences in our DFT code, 2 runs (1 to 16 atoms): 24 to 201 s each on 8 vCPUs (AMD EPYC).", "r²SCAN+rVV10 search for saddles and their ends in our DFT code, with the learned potential PET-MAD choosing the steps (177 atoms): 5,152 s on 16 vCPUs (Intel Xeon).", "HSE06-D3(BJ) single point in our DFT code, with a search for lower electronic states (176 atoms): 18 s on one H200.", "rev-vdW-DF2 single points on 4 structures in our DFT code, with a search for lower electronic states (177 atoms): 453 s on 16 vCPUs (AMD EPYC).", "RPBE single points on 4 structures in our DFT code, with a search for lower electronic states (177 atoms): 1,512 s on 16 vCPUs (Intel Xeon).", "HSE06-D3(BJ) single points on 4 structures in our DFT code, with a search for lower electronic states (177 atoms): 83 s on one H100.", "single points of a molecule or a capped cluster in HSE06-D3(BJ), ωB97M-V, r²SCAN+rVV10, in a triple-zeta basis, in our DFT code, 6 runs (1 to 22 atoms): 3 to 30 s each on 8 vCPUs (AMD EPYC).", "CCSD(T) of a molecule or a capped cluster in a triple-zeta basis, with MP2 in a quadruple-zeta one, in our DFT code, 3 runs (21 to 22 atoms): 73 to 1,283 s each on 16 vCPUs (AMD EPYC, Intel Xeon).", "CCSD(T) of a molecule or a capped cluster in a triple-zeta basis, with MP2 in a quadruple-zeta one, in our DFT code, 3 runs (1 to 16 atoms): 2 to 52 s each on 8 vCPUs (AMD EPYC)."]}